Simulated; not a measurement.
{"formula": "Ca2GaAlO5", "space_group": "Cmc2_1", "property": "spin–orbit splittings at the band edges", "method": {"name": "r²SCAN with spin–orbit coupling", "program": "dft", "known_error": "In our tests on 11 semiconductors with no atom heavier than tellurium, r²SCAN's split-off energies were typically 5% under the measured ones (in Carrier and Wei, arXiv:cond-mat/0403409), while its gaps are usually too narrow, and its spin splittings have had only one test against measurement (Sakano et al., arXiv:1205.3005)."}, "notes": ["The bands, and so the gap, were made self-consistent with spin–orbit coupling, with no atom moved.", "Coordinates of k are in the reciprocal axes of the conventional cell.", "The remaining notes are on the crystal's structure and ground state.", "The gap in r²SCAN is typically 20 to 30% too narrow, by our tests."], "caution": "The crystal's structure or ground state is in some doubt; see the notes after the results.", "values": {"r²SCAN_gap_without_the_coupling_eV": 4.21, "r²SCAN_gap_with_the_coupling_eV": 4.21, "valence_top_at": "near k = (0.33, 1, 0)", "conduction_bottom_at": "Γ", "valence_spin_splitting_meV": 2, "conduction_spin_splitting_meV": 0, "conduction_spin_splitting_coefficient_α_eV_Å": "under 0.05"}, "structure": {"cell": {"a": 3.118, "b": 12.5, "c": 10.333}, "sites": [["Ca", "4a", 0, 0.0959, 0], ["Ca", "4a", 0, 0.1471, 0.3735], ["Ga", "4a", 0, 0.2203, 0.6514], ["Al", "4a", 0, 0.4671, 0.2252], ["O", "4a", 0, 0.0549, 0.6424], ["O", "4a", 0, 0.2759, 0.0209], ["O", "4a", 0, 0.3138, 0.2702], ["O", "4a", 0, 0.3761, 0.6766], ["O", "4a", 0, 0.4946, 0.8892]], "relaxed_in": "r²SCAN", "starting_structure": "a calculated one from the Alexandria database"}, "ground_state": {"method": "r²SCAN", "program": "dft", "energy_above_hull_meV_per_atom": 64, "magnetic_order": "none"}, "notes_on_the_results": {"notes": ["Without the coupling, neither edge is a threefold level that lies clear of the other bands, so no split-off energy is given.", "Spins at the valence edge: the band's two branches lie 1.8 meV apart. The edge is a valley away from the k-points at which time reversal makes them meet, so it has no linear coefficient.", "Spins at the conduction edge: the band's two branches lie within 1 meV of each other. Near Γ they have no splitting that is linear in k, or one with a coefficient under 0.05 eV Å.", "The remaining notes are on the crystal's structure and ground state.", "The crystal lies 64 meV per atom above another structure of this formula, one from OQMD in space group Ima2."]}, "run_times": {"this_property": ["r²SCAN+SOC single point with band energies (18 atoms, 81 k-points, with a search for the band edges over many further k-points): 2.3 min on 16 vCPUs (Intel Xeon)."]}}